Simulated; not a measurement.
{"material": "amorphous Ni₆₁Si₂₃Mg₁₆", "nominal_atomic_percent": {"Mg": 16.0, "Ni": 61.0, "Si": 23.0}, "how_its_cells_were_made": "The learned potential PET-MAD-S 1.6 cooled 6 melts of about 100 atoms (starting temperature 1700 to 1900 K) at 19 to 21 K/ps, with its pressure corrected to DFT's, to 45% of their starting temperature, and then to 300 K in a few ps. VASP, in r²SCAN at one k-point, without spin, then relaxed each glass's atoms and volume at 0 K. So fast a quench leaves more disorder than a real glass has, and the composition may really crystallise or unmix.", "cell": "Number 2 of 6. One cell's values scatter about the glass's.", "atoms_in_the_cell": {"Mg": 16, "Ni": 61, "Si": 23}, "structure": {"method": "A learned potential's quench, relaxed in r²SCAN by VASP.", "cubic_cell_side_angstrom": 10.617, "positions_angstrom": {"Mg": [[10.55, 8.81, 7.52], [4.85, 4.76, 5.01], [8.19, 7.41, 3.15], [5.28, 2.79, 7.49], [0.37, 1.74, 10.51], [5.54, 5.93, 10.18], [8.44, 3.18, 1.26], [5.62, 9.57, 0.2], [2.73, 10.4, 0.58], [10.13, 9.56, 10.24], [5.13, 1.81, 0.76], [3.92, 9.53, 4.88], [3.49, 7.47, 0.57], [5.79, 10.06, 7.07], [6.52, 5.51, 7.57], [1.75, 4.84, 3.91]], "Ni": [[7.95, 9.79, 8.8], [2.05, 8.63, 9.38], [1.55, 3.9, 9.92], [0.86, 3.5, 1.82], [6.83, 8.71, 5.07], [0.23, 5.62, 8.31], [1.84, 4.9, 6.45], [5.31, 7.45, 6.46], [10.26, 4.01, 6.45], [1.95, 7.07, 7.46], [1.29, 8.39, 1.27], [9.69, 7.31, 1.04], [3.3, 1.66, 9.11], [3.87, 5.84, 2.65], [4.36, 3.77, 9.83], [6.33, 0.35, 4.56], [9.3, 0.83, 1.69], [1.22, 2.38, 7.68], [6.07, 2.63, 3.26], [3.66, 3.14, 2.98], [5.99, 7.52, 1.58], [8.49, 2.15, 9.57], [1.77, 9.87, 3.24], [4.0, 5.53, 7.38], [6.25, 7.97, 8.81], [1.48, 5.95, 1.47], [7.1, 6.22, 5.1], [7.79, 5.64, 1.22], [8.03, 3.44, 7.59], [3.15, 3.11, 5.93], [8.27, 4.99, 9.43], [10.21, 5.0, 0.11], [2.74, 2.33, 0.67], [8.05, 9.27, 1.45], [3.57, 0.87, 6.83], [1.19, 0.33, 6.23], [10.08, 0.72, 8.16], [9.07, 7.29, 9.03], [7.74, 4.3, 3.39], [0.07, 1.03, 3.66], [9.29, 7.93, 5.35], [6.13, 1.05, 9.16], [5.58, 4.17, 1.4], [9.55, 5.66, 4.51], [8.89, 6.01, 6.95], [0.21, 7.38, 3.31], [10.0, 3.36, 3.87], [8.41, 10.06, 6.3], [5.17, 7.4, 4.0], [1.38, 8.39, 5.32], [6.96, 2.3, 5.67], [6.87, 0.68, 2.19], [3.97, 8.96, 2.37], [2.73, 5.93, 9.48], [2.6, 1.19, 4.54], [4.36, 0.66, 2.87], [8.51, 10.11, 3.79], [3.16, 6.77, 5.35], [4.09, 10.04, 8.93], [2.85, 9.19, 7.09], [9.44, 1.67, 5.8]], "Si": [[8.27, 1.84, 3.73], [2.48, 7.56, 3.28], [1.92, 1.55, 2.5], [4.71, 1.87, 4.91], [2.9, 3.78, 8.15], [10.24, 9.45, 2.36], [3.16, 4.51, 1.02], [6.13, 5.7, 2.9], [6.11, 9.33, 2.98], [6.62, 3.52, 9.82], [7.63, 7.59, 0.01], [10.09, 3.54, 8.71], [9.95, 5.25, 2.35], [0.96, 2.53, 5.36], [0.7, 6.97, 10.06], [8.16, 4.2, 5.55], [7.72, 7.98, 7.07], [0.35, 6.46, 5.98], [4.02, 7.66, 8.39], [7.74, 0.48, 0.12], [1.76, 0.12, 8.46], [10.37, 9.87, 4.98], [7.87, 1.19, 7.55]]}}, "density": {"method": "The volume that VASP's r²SCAN gave after the learned potential's quench.", "known_error": "Against 31 measured amorphous metals it was 3% high on average, and its root-mean-square error in a change was 9%.", "g_per_cm3": 6.4}, "resistivity": {"method": "Calculated by the Kubo–Greenwood formula, in r²SCAN without spin, by our plane-wave PAW DFT code, at 500 eV on a shifted 3×3×3 mesh. The formula's delta function is broadened to a half-width of 0.1 eV at 1/e of its height. The conductivity is averaged over the axes. The structure is VASP's relaxed one, with no thermal motion, so the temperature enters only by the Fermi function. Spin–orbit coupling, localisation beyond the cell, and a real sample's impurities, voids and surfaces are left out.", "known_error": "It narrowly missed our bar on 93 measured amorphous metals with under 40% of Mn, Fe and Co. It was about 10% low on average, and the root-mean-square error of the logarithm was 26% (32% among films), against 53% for one constant. By a split made afterwards, the 71 that are based on transition metals give 21% against 28%, with 83% of clearly different pairs in the right order, where our bar is 85%. All ten that measure over 300 µΩ cm came out at 0.4 to 0.7 of that. Only one of the 93 held nitrogen, and none was a boride or phosphide of an early transition metal.", "at_300_k_microohm_cm": 127.0, "at_other_broadenings_microohm_cm": {"0.05 eV": 131.0, "0.2 eV": 133.0, "0.4 eV": 148.0}, "notes_on_the_results": {"cautions": ["Among the checked alloys that were calculated at 100 to 200 µΩ cm, one constant did as well as this method (22%), so a small difference from another such alloy may not be real."]}}, "density_of_states": {"method": "Our sums over the same levels, in r²SCAN without spin, by our plane-wave PAW DFT code, each broadened by exp(−x²/s²) with s = 0.15 eV, and counting both spins.", "known_error": "It wasn't checked against measurements. A measured Sommerfeld coefficient is larger than the bare one, by the electrons' coupling to vibrations and spins.", "at_the_fermi_level_per_ev_and_atom": 0.52}, "run_times": ["r²SCAN ground state and Kubo–Greenwood sums in our DFT code (100 atoms): 156 s on 16 vCPUs (AMD EPYC)."]}